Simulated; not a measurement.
{"formula": "K4YAc3O8", "space_group": "R-3m", "property": "band gap", "method": {"name": "HSE06, without phonons or spin–orbit coupling, but for the values that name the coupling", "program": "dft", "known_error": "In our tests on crystals other than halides to which it gave 4 to 6 eV, HSE06 missed 14 measured band gaps by 0.4 eV on average, nearly always too narrow, and 28 edges of absorption by as much, either way."}, "notes": ["Whether the gap is direct is left open, since the calculated cell is nearly 4 copies of a smaller one, whose bands it folds together.", "The change that spin–orbit coupling makes to the gap is from HSE06 made self-consistent with it."], "structure": {"cell": {"a": 7.511, "c": 18.76}, "sites": [["K", "3a", 0, 0, 0], ["K", "9e", 0.5, 0, 0], ["Y", "3b", 0, 0, 0.5], ["Ac", "9d", 0.5, 0, 0.5], ["O", "6c", 0, 0, 0.2335], ["O", "18h", 0.1568, 0.8432, 0.5641]], "relaxed_in": "r²SCAN", "starting_structure": "a calculated one from the Alexandria database"}, "values": {"band_gap_eV": 4.44, "gap_type": null, "least_direct_gap_eV": null, "band_gap_with_spin_orbit_eV": 4.14}, "ground_state": {"method": "r²SCAN", "program": "dft", "energy_above_hull_meV_per_atom": 30, "band_gap_eV": 3.6, "band_gap_with_spin_orbit_eV": 3.33, "magnetic_order": "none"}, "run_times": {"this_property": ["HSE06 single point with band energies (16 atoms, 16 k-points, bands at 2 k-points): 36 s on 16 vCPUs (Intel Xeon).", "HSE06 single point (16 atoms, 16 k-points): 16 s on 16 vCPUs (Intel Xeon).", "HSE06+SOC single point (16 atoms, 16 k-points): 3.8 min on 32 vCPUs (Intel Xeon).", "Together these used 2.2 vCPU-hours."]}}